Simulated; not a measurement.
{"formula": "Ba2NH", "space_group": "R-3m", "property": "elastic stiffness", "method": {"name": "r²SCAN, from the stresses under strains of about 1% with the atoms relaxed, at 0 K", "program": "dft", "known_error": "In our tests of r²SCAN on semiconductors and insulators without moments, the bulk modulus was typically 6% from the measured one (167 crystals), and the shear modulus 4%, mostly too high (57)."}, "notes": ["The constants are the independent ones, in Voigt's notation, with x along a and y in the plane of a and b.", "The first three moduli are a polycrystal's, as Hill's means of Reuss's and Voigt's bounds, and they give the sound speeds and the Debye temperature. The hydrostatic bulk modulus is a single crystal's, in the limit of zero pressure. The minimum conductivity is Cahill's estimate of what vibrations alone would carry in the same solid fully disordered, at high temperature, and isn't the crystal's.", "An elastically stable crystal can still have unstable vibrations.", "The remaining notes are on the crystal's structure and ground state.", "A real form can lie above another if it is made at high pressure or temperature. DFT can also misrank two forms, as r²SCAN puts rutile above anatase, and hcp Co above bcc.", "The gap in r²SCAN is typically 20 to 30% too narrow, by our tests."], "structure": {"cell": {"a": 4.008, "c": 20.714}, "sites": [["Ba", "6c", 0, 0, 0.2609], ["N", "3a", 0, 0, 0], ["H", "3b", 0, 0, 0.5]], "relaxed_in": "r²SCAN", "starting_structure": "a measured one from the Crystallography Open Database"}, "values": {"bulk_modulus_GPa": 35.3, "shear_modulus_GPa": 20.7, "young_modulus_GPa": 51.9, "poisson_ratio": 0.26, "elastically_stable": true, "elastic_constants_GPa": {"C11": 71.6, "C12": 24.6, "C13": 18.7, "C33": 54.6, "C44": 19.0, "C14": 5.2}, "density_g_per_cm3": 5.01, "hydrostatic_bulk_modulus_GPa": 34.9, "bulk_modulus_bounds_GPa": [34.9, 35.8], "shear_modulus_bounds_GPa": [20.0, 21.4], "universal_anisotropy_index": 0.37, "bulk_over_shear_modulus": 1.71, "young_moduli_along_x_y_z_GPa": [57.7, 57.7, 47.3], "linear_compressibilities_along_x_y_z_per_TPa": [7.88, 7.88, 12.9], "longitudinal_sound_speed_km_per_s": 3.54, "transverse_sound_speed_km_per_s": 2.03, "mean_sound_speed_km_per_s": 2.26, "debye_temperature_K": 233, "minimum_lattice_thermal_conductivity_W_per_m_K": 0.51}, "ground_state": {"method": "r²SCAN", "program": "dft", "energy_above_hull_meV_per_atom": 13, "magnetic_order": "none"}, "notes_on_the_results": {"notes": ["The remaining notes are on the crystal's structure and ground state.", "The crystal lies 13 meV per atom above another structure of this formula, one from OQMD in space group P-3m1."]}, "run_times": {"this_property": ["r²SCAN relaxation in a fixed cell for the elastic constants, 5 runs (4 atoms, 196 k-points): from 6 s (1 step) to 11 s (4 steps) on 4 vCPUs (AMD EPYC), summing to 48 s."]}}